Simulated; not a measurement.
{"what": "The least recoil energy that knocks Mo off a surface, as in sputtering and in the ion step of plasma atomic layer etching", "surface": "Mo(110), with half a layer of O in threefold hollows (2×1)", "kick": "It's given to the Mo atom, along the outward normal.", "series": "Other records change the material, its ending, the modifier, its coverage, the kicked atoms or the angle.", "method": "Born–Oppenheimer molecular dynamics in plane-wave PAW DFT, with r²SCAN in VASP, a cutoff of 400 eV and no dipole correction. It has a shifted 2×2 mesh, Gaussian smearing of 0.2 eV, whose free energy it follows, and the PAW files Mo and O.", "search": "The kicked atoms are given one common velocity, and the rest start still, at 0 K. Velocity Verlet moves them on VASP's forces, with no thermostat and a time step that keeps each move under about 0.1 Å. As bonds stretch, the electrons are solved again from spin-polarised starts, and a lower state is taken. A trial near the threshold then goes back to about where that state became the lower. The energy that it still gains is added to the outward motion of the kicked atoms and their ligands. A trial ends once the leading atom has turned back, or has come clear, with whatever it carries, by 2.5 Å more than the covalent radii's sum and at least 4 Å, or by 0.8 Å less once it's over the whole slab and pulled by under 0.2 eV/Å. One that does neither in 1.6 ps or 700 steps, or that nears the slab's next image, counts as not leaving. One that is clear counts as leaving if it has energy to spare. That is its kinetic energy along the normal, less the binding that remains and the numerical drift of the total energy, of which a hot molecule, or one with atoms that weren't kicked, is charged only its rise's share. The binding comes from the slab and the fragment calculated apart, each neutral and as it stands. Kicks are tried until one that takes it off and one that doesn't lie within 6%. That assumes that a stronger kick never does less, which can fail where the atom runs into others or can take them with it. Where that seemed likely, a weaker kick was tried too.", "limits": "This is one site and one direction, and counts only the first flight. What leaves is taken to be neutral, and the electrons stay in their lowest state that was found. Their total spin is free to change, which a real flight may be too quick for, and would then cost more. There are no vibrations, which would spread the threshold, and no spin–orbit coupling, which would lower it for a heavy open-shell atom. It isn't the ion energy at which sputtering begins, since an ion passes on only part of its energy, and that has to be turned outwards.", "check_against_measurements": "Three thresholds in r²SCAN were checked against electron-beam damage. A threshold's largest part is the energy to free an atom, which was checked by 24 elements' cohesive energies, without zero-point or spin–orbit terms. In r²SCAN those are a mean of 0.36 eV (6%) off, and the differences between elements 0.51 eV (25%), of which 94% have the right sign. The three thresholds meet the marks that were set beforehand, but those differences miss theirs, of 20%, so a comparison between elemental solids is rough. Mo's own cohesive energy is 5.70 eV, 16.5% under the measured one (Kittel, 2005). Its bonds to other elements weren't checked.", "slab": "Mo₆₄O₈, over 112 Å². The slab was cut from the bulk crystal, with 4 atomic layers. The lowest 2 are held at the bulk's places. The pattern of O is borrowed from W(110). Its lattice is r²SCAN+rVV10's, from our DFT code. Its free atoms were relaxed in r²SCAN in VASP, to a largest force of 0.04 eV/Å.", "threshold_in_r²SCAN": {"eV": 11.6, "between_eV": [11.35, 11.75], "found": "as the middle of those two kicks, to within 1.7%", "the_Mo_leaves_just_above_it_as": "Mo", "ratio_to_the_frozen_removal_energy": 1.27}, "the_kicked_atoms": {"about": "In r²SCAN, before the kick. Bonds are judged by distance, up to 1.25 times the covalent radii's sum, but none is counted between a compound's cations, and only one for an H on a non-metal. Bader's charges scatter by about 0.1 e between like atoms.", "kicked_mass_Da": 96.0, "depth_of_the_Mo_under_the_highest_atom_Å": 1.12, "bonds_to_the_rest_Å": {"Mo–Mo": [2.56, 2.71, 2.72, 2.72, 2.78, 2.89, 3.13, 3.15, 3.16, 3.19], "Mo–O": [2.04, 2.08]}, "in_the_way": "Going straight, a kicked Mo would pass 1.71 Å from O 67. They're 2.04 Å apart at rest, and their covalent radii sum to 2.20. So it probably has to squeeze past, and the threshold may not be a measure of its bonds alone.", "Bader_charges_e": {"the_kicked_Mo": 0.55, "mean_of_the_atoms_that_hold_it": {"Mo": 0.27, "O": -0.99}}}, "frozen_removal_energy": {"about": "The energy to take the kicked atoms far away with every atom frozen, theirs and the slab's, as single points on the r²SCAN structure. The slab and the free atoms are each neutral, and each the lowest that a few starting spins led to. The other methods start from r²SCAN's electronic states, and only rVV10 has long-range dispersion. Nothing relaxes, so it's more than a desorption energy.", "eV": {"r²SCAN": 9.1, "r²SCAN+rVV10": 9.51, "PBEsol": 10.65, "RPBE": 8.46}, "the_methods": "agree that it costs energy", "spread_eV": 2.2, "spread_%_of_r²SCAN's": 24.1, "moments_in_r²SCAN_μB": {"free Mo": 6, "the slab that is left": 0.0}}, "trials_in_r²SCAN": [{"kick_eV": 11.35, "outcome": "the Mo turned back", "after_fs": 352, "steps_calculated": 127, "highest_rise_Å": 4.52, "gained_by_changes_of_spin_state_eV": 0.01, "drift_of_the_total_energy_%_of_the_kick": 0.3}, {"kick_eV": 11.75, "outcome": "Mo leaves", "after_fs": 204, "steps_calculated": 78, "highest_rise_Å": 5.01, "kinetic_energy_along_the_normal_eV": 0.76, "binding_that_remains_eV": 0.13, "spare_eV": 0.62, "gained_by_changes_of_spin_state_eV": 0.01, "drift_of_the_total_energy_%_of_the_kick": 0.0}, {"kick_eV": 12.17, "outcome": "Mo leaves", "after_fs": 175, "steps_calculated": 69, "highest_rise_Å": 4.95, "kinetic_energy_along_the_normal_eV": 1.5, "binding_that_remains_eV": 0.12, "spare_eV": 1.37, "gained_by_changes_of_spin_state_eV": 0.01, "drift_of_the_total_energy_%_of_the_kick": 0.0}, {"kick_eV": 13.04, "outcome": "Mo leaves", "after_fs": 156, "steps_calculated": 61, "highest_rise_Å": 5.03, "kinetic_energy_along_the_normal_eV": 2.61, "binding_that_remains_eV": 0.15, "spare_eV": 2.45, "gained_by_changes_of_spin_state_eV": 0.21, "drift_of_the_total_energy_%_of_the_kick": 0.1}], "the_slowest_flight_that_left": {"about": "In r²SCAN, after the kick of 11.75 eV. The rise, the kinetic energy and the pull are along the normal, for the centre of mass of the kicked atoms with any ligands that hung on them, less any that have broken away. Their moment is that within the PAW spheres, which hold only part of it.", "columns": ["fs", "rise_Å", "kinetic_energy_eV", "the_cell's_potential_energy_eV", "pull_back_eV_per_Å", "moment_μB"], "rows": [[10.6, 0.5, 10.19, 1.36, 4.86, 0.0], [23.12, 1.04, 8.12, 2.62, 2.45, 1.69], [36.78, 1.57, 7.0, 4.3, 2.29, 2.82], [49.12, 2.01, 5.84, 5.3, 2.83, 3.36], [65.78, 2.54, 4.36, 6.01, 2.65, 3.84], [83.78, 3.03, 3.09, 7.45, 2.49, 4.07], [104.78, 3.51, 2.09, 8.82, 1.67, 4.31], [131.78, 4.01, 1.42, 9.33, 1.18, 4.4], [164.77, 4.51, 0.92, 9.89, 0.55, 4.46], [203.77, 5.01, 0.76, 9.06, 0.16, 4.54]], "hardest_pull_eV_per_Å": 4.86, "at_a_rise_of_Å": 0.5, "as_Mo_comes_clear": {"angle_from_the_normal_deg": 29, "kinetic_energy_of_its_sideways_motion_eV": 0.24, "kinetic_energy_of_the_slab_eV": 1.7, "largest_move_of_an_atom_of_the_slab_Å": 0.5}}, "least_energy_of_a_particle_that_could_give_the_kick": {"about": "By the kinematics of one elastic head-on collision, from the r²SCAN threshold. They hold only for one direct hit from behind the atom, as by an electron that has crossed a thin foil, and aren't thresholds for a plasma's ions.", "an_ion_eV": {"He": 75.1, "Ne": 20.1, "Ar": 13.9, "Kr": 11.6, "Xe": 11.8}, "an_electron_keV": 371.0}, "tests_of_the_method": {"The frozen removal energy in r²SCAN on a Γ-centred 3×3 mesh": {"eV": 9.19, "difference_eV": 0.09, "difference_%": 1.0}}, "structure": {"about": "In Å, with atoms counted from 0.", "cell": [[10.891, 0.0, 0.0], [-3.63, 10.268, 0.0], [0.0, 0.0, 21.8]], "symbols": ["Mo", "Mo", "Mo", "Mo", "Mo", "Mo", "Mo", "Mo", "Mo", "Mo", "Mo", "Mo", "Mo", "Mo", "Mo", "Mo", "Mo", "Mo", "Mo", "Mo", "Mo", "Mo", "Mo", "Mo", "Mo", "Mo", "Mo", "Mo", "Mo", "Mo", "Mo", "Mo", "Mo", "Mo", "Mo", "Mo", "Mo", "Mo", "Mo", "Mo", "Mo", "Mo", "Mo", "Mo", "Mo", "Mo", "Mo", "Mo", "Mo", "Mo", "Mo", "Mo", "Mo", "Mo", "Mo", "Mo", "Mo", "Mo", "Mo", "Mo", "Mo", "Mo", "Mo", "Mo", "O", "O", "O", "O", "O", "O", "O", "O"], "positions": [[0.908, 1.284, 2.0], [0.0, 3.851, 2.0], [-0.908, 6.418, 2.0], [-1.815, 8.985, 2.0], [3.63, 1.284, 2.0], [2.723, 3.851, 2.0], [1.815, 6.418, 2.0], [0.908, 8.985, 2.0], [6.353, 1.284, 2.0], [5.446, 3.851, 2.0], [4.538, 6.418, 2.0], [3.63, 8.985, 2.0], [9.076, 1.284, 2.0], [8.168, 3.851, 2.0], [7.261, 6.418, 2.0], [6.353, 8.985, 2.0], [1.815, 2.567, 4.223], [0.908, 5.134, 4.223], [0.0, 7.701, 4.223], [2.723, 0.0, 4.223], [4.538, 2.567, 4.223], [3.63, 5.134, 4.223], [2.723, 7.701, 4.223], [5.446, 0.0, 4.223], [7.261, 2.567, 4.223], [6.353, 5.134, 4.223], [5.446, 7.701, 4.223], [8.168, 0.0, 4.223], [-0.908, 2.567, 4.223], [-1.815, 5.134, 4.223], [-2.723, 7.701, 4.223], [0.0, 0.0, 4.223], [2.706, 3.873, 6.431], [1.796, 6.438, 6.433], [0.89, 9.007, 6.431], [3.611, 1.304, 6.433], [5.442, 3.86, 6.492], [4.536, 6.428, 6.492], [3.627, 8.994, 6.492], [6.351, 1.294, 6.492], [8.151, 3.873, 6.431], [7.242, 6.438, 6.433], [6.336, 9.007, 6.431], [9.057, 1.304, 6.433], [-0.004, 3.86, 6.492], [-0.91, 6.428, 6.492], [-1.819, 8.994, 6.492], [0.906, 1.294, 6.492], [3.508, 5.215, 8.633], [2.6, 7.783, 8.634], [5.323, 0.081, 8.633], [4.415, 2.649, 8.634], [6.392, 5.093, 8.713], [5.485, 7.661, 8.714], [4.577, 10.227, 8.713], [7.3, 2.527, 8.714], [8.954, 5.215, 8.634], [8.046, 7.784, 8.634], [10.769, 0.081, 8.634], [9.861, 2.649, 8.634], [0.947, 5.093, 8.713], [0.04, 7.661, 8.714], [-0.868, 10.228, 8.713], [1.855, 2.527, 8.714], [4.927, 6.048, 9.83], [4.019, 8.615, 9.831], [6.742, 0.914, 9.83], [5.834, 3.48, 9.831], [-0.519, 6.048, 9.83], [-1.426, 8.615, 9.83], [1.296, 0.914, 9.83], [0.389, 3.48, 9.831]], "held_atoms": [0, 1, 2, 3, 4, 5, 6, 7, 8, 9, 10, 11, 12, 13, 14, 15, 16, 17, 18, 19, 20, 21, 22, 23, 24, 25, 26, 27, 28, 29, 30, 31], "kicked_atoms": [52], "direction_of_the_kick": [0, 0, 1], "moves_of_over_0.2_Å_by_the_end_of_the_trial_at_11.75_eV": {"Mo 48": [0.08, -0.14, 0.14], "Mo 51": [0.1, 0.17, 0.13], "Mo 52": [0.09, -0.77, 5.01], "Mo 56": [-0.26, 0.41, 0.11]}}, "run_times": ["r²SCAN relaxation in VASP (72 atoms): 2,004 s on 32 vCPUs (AMD EPYC).", "single point in VASP (r²SCAN), 7 runs (71 to 72 atoms): 254 to 1,112 s each on 32 vCPUs (AMD EPYC, Intel Xeon).", "single points of a free atom or molecule in VASP, in several spin states (r²SCAN) (1 atoms): 260 s on 16 vCPUs (AMD EPYC).", "a leg of a r²SCAN trajectory in VASP, 21 runs (72 atoms): 3,637 to 9,308 s each on 32 vCPUs (AMD EPYC, Intel Xeon).", "single points in VASP (r²SCAN, r²SCAN+rVV10, PBEsol, RPBE), 2 runs (71 to 72 atoms): 462 to 471 s each on 32 vCPUs (AMD EPYC).", "single points of a free atom or molecule in VASP, in several spin states (r²SCAN, r²SCAN+rVV10, PBEsol, RPBE) (1 atoms): 277 s on 16 vCPUs (AMD EPYC).", "r²SCAN single point in VASP, with Bader's charges by critic2 (72 atoms): 345 s on 32 vCPUs (Intel Xeon)."]}